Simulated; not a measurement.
{"formula": "Sr2CePtO6", "space_group": "C2/m", "property": "Bader charges", "method": {"name": "r²SCAN, with Bader's analysis of the density", "program": "our DFT code", "known_error": "In our tests on over 100 crystals, our DFT code's and VASP's mean charges of an element differed by 0.01 e in the median, and by about 0.3 e at most, in perchlorates, where our DFT code's match a calculation with all the electrons."}, "notes": ["A Bader charge is not an oxidation state: in a salt it's usually smaller, and in an alloy it also counts how the atoms share the space.", "Our own script averages the atoms' charges, and gives any maximum of the density on a bond between two like atoms of a non-metal or metalloid to those atoms.", "The values leave out spin–orbit coupling.", "The remaining notes are on the crystal's structure and ground state.", "In our tests on compounds of Rh, Ir, Pd, Pt or Au with oxygen or a halogen, the gap in r²SCAN was typically 30 to 50% narrower than HSE06's, which may itself be too wide.", "With spin–orbit coupling a gap in r²SCAN is usually too narrow, so it needn't be nearer the real one than the gap without."], "structure": {"cell": {"a": 10.041, "b": 5.819, "c": 5.914, "beta": 125}, "sites": [["Sr", "4i", 0.2456, 0, 0.7338], ["Ce", "2a", 0, 0, 0], ["Pt", "2d", 0, 0.5, 0.5], ["O", "4i", 0.2632, 0, 0.1808], ["O", "8j", 0.0455, 0.2599, 0.3088]], "relaxed_in": "r²SCAN", "starting_structure": "a calculated one, made by putting other elements into a structure from the Materials Project or the Crystallography Open Database and relaxing it with the learned potential PET-OMat"}, "values": {"mean_charges_e": {"Sr": 1.63, "Ce": 2.27, "Pt": 1.64, "O": -1.19}, "mean_basin_volumes_Å3": {"Sr": 16.9, "Ce": 15.0, "Pt": 12.2, "O": 13.4}}, "ground_state": {"method": "r²SCAN", "program": "our DFT code", "energy_above_hull_meV_per_atom": 6, "magnetic_order": "none"}, "notes_on_the_results": {"notes": ["The remaining notes are on the crystal's structure and ground state.", "The crystal lies 6 meV per atom above another structure of this formula, one from Alexandria in space group P2_1/c."]}, "run_times": {"this_property": ["Our DFT code, r²SCAN single point with Bader charges (10 atoms, 300 k-points): 57 s on 4 vCPUs (Intel Xeon)."]}}